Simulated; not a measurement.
{"formula": "Mg30TiVO32", "space_group": "P4/mmm", "property": "effective masses", "method": {"name": "r²SCAN+U without spin–orbit coupling or phonons, as the bare bands' conductivity masses, averaged over each edge's carriers at 300 K", "program": "The DFT code and BoltzTraP2 26.3.1"}, "notes": ["A carrier's mass is the harmonic mean over directions.", "The distance to the next band is the least at one k-point, among the states within 0.1 eV of the edge.", "A density-of-states mass is that of one band with both spins which would hold as many carriers.", "The moments are held in their order, which a real crystal may have lost at 300 K. Another order, even of nearly the same energy, can halve or double a heavy mass.", "Values are capped at 50 mₑ. A heavier mass is only rough, and the interpolation's noise can make it far too light.", "The calculated cell is nearly 32 copies of a smaller one. That folds the bands, so the next band can be the same one, brought from another wavevector.", "These masses can depend strongly on the U, and with the same U two codes differed by a quarter in one of our tests. Real carriers in such a crystal may hop as small polarons, which are left out.", "The remaining notes are on the crystal's structure and ground state.", "In our tests on oxides, the gap in r²SCAN with a U missed measured ones by 0.5 eV on average, and was about as often too wide as too narrow.", "r²SCAN+U can choose the wrong magnetic order, or give one to a crystal that really has none."], "caution": "Some of these results are doubtful; see the notes after them.", "structure": {"cell": {"a": 8.44, "c": 8.436}, "sites": [["Mg", "1a", 0, 0, 0], ["Mg", "1b", 0, 0, 0.5], ["Mg", "2e", 0, 0.5, 0.5], ["Mg", "2f", 0, 0.5, 0], ["Mg", "4j", 0.2493, 0.2493, 0], ["Mg", "4k", 0.2494, 0.2494, 0.5], ["Mg", "8s", 0.2498, 0, 0.2499], ["Mg", "8t", 0.2479, 0.5, 0.2506], ["Ti", "1c", 0.5, 0.5, 0], ["V", "1d", 0.5, 0.5, 0.5], ["O", "2g", 0, 0, 0.2503], ["O", "2h", 0.5, 0.5, 0.2506], ["O", "4i", 0, 0.5, 0.2508], ["O", "4l", 0.2488, 0, 0], ["O", "4m", 0.2494, 0, 0.5], ["O", "4n", 0.2417, 0.5, 0], ["O", "4o", 0.2452, 0.5, 0.5], ["O", "8r", 0.2504, 0.2504, 0.2502]], "relaxed_in": "r²SCAN+U (U = 1.4 eV on Ti and 1 eV on V)", "starting_structure": "a calculated one from the Alexandria database"}, "values": {"electron_mass_mₑ": 0.37, "electron_masses_by_direction_mₑ": {"in the ab plane": 0.37, "along c": 0.38}, "electron_density_of_states_mass_mₑ": 0.34, "effective_density_of_conduction_states_at_300_K_per_cm3": 4.9e+18, "distance_to_the_next_conduction_band_of_its_spin_eV": 0.26, "distance_to_the_conduction_bottom_of_the_other_spin_eV": 0.01, "hole_mass_mₑ": 28, "hole_masses_by_direction_mₑ": {"in the ab plane": "over 50", "along c": 9.6}, "hole_density_of_states_mass_mₑ": 8.6, "effective_density_of_valence_states_at_300_K_per_cm3": 6.4e+20, "distance_to_the_next_valence_band_of_its_spin_eV": 0.04, "distance_to_the_valence_top_of_the_other_spin_eV": 1.0}, "ground_state": {"method": "r²SCAN+U", "program": "dft", "energy_above_hull_meV_per_atom": 25, "magnetic_order": "ferrimagnetic", "kind_of_order_is_decided_in_this_method": false}, "notes_on_the_results": {"notes": ["Holes: 430 mₑ in the ab plane and 9.60 along c, with a harmonic mean of 27.6. Their density-of-states mass, that of one band with both spins which would hold as many carriers as all their valleys do, is 8.65 mₑ. At the edge's own wavevector, the next band of its spin lies 0.11 eV lower. Among the states within 0.1 eV of the edge, that vertical distance falls to about 0.04 eV. The other spin's edge lies about 1.00 eV lower.", "The remaining notes are on the crystal's structure and ground state.", "The lowest calculated mixture of competing phases rests on the fitted energy of V, with which that metal's compounds are usually off by 0.1 eV for each of its atoms, and seldom by over 0.3. Alloys and other metal-rich compounds of V are left out in r²SCAN+U, and one of them might lower the mixture.", "The magnetic order is undecided, since the lowest states are too close to rank with confidence."], "on_the_method": {"known_error": "We have no test on magnets or on bands as narrow as its holes', whose masses depend strongly on the functional and the U, and whose real carriers often hop as small polarons."}}, "run_times": {"this_property": ["r²SCAN+U single point with band energies, 6 runs (64 atoms, 96 k-points, spin-polarised): from 66 s (bands at 24 k-points) to 6.3 min (bands at 320 k-points) on 16 vCPUs (AMD EPYC), summing to 20 min.", "BoltzTraP2, band interpolation and Boltzmann transport (64 atoms, 5 bands, 243 irreducible k-points): 5 s on 4 vCPUs (AMD EPYC).", "Together these used 5.3 vCPU-hours."]}}